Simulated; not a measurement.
{"formula": "SrTi(AsO4)2", "space_group": "P-3", "property": "orbital make-up of the electronic states", "method": {"name": "r²SCAN, with Löwdin's projections of the states", "program": "our DFT code", "known_error": "In our tests on 61 crystals, our DFT code and VASP agreed within 0.05 eV on a centre and 1 point on a share nine times in ten, but another choice of orbitals often changes a share by 10 to 60% of itself, and typically moves a centre by 0.1 eV, or by 0.3 for an early metal's d and 0.7 for a metal's p."}, "notes": ["Our DFT code projects the states on free atoms' orbitals, made orthogonal by Löwdin's method, and our own script averages over energy, so counts and shares are approximate.", "A shell's centre is the mean energy of the middle 80% of its filled states, over all its element's atoms, and its marks are the means around their 10% and 90% points. Its count includes its share of the bonds, so a formally empty shell has one too.", "What a shell has below the lowest energy that is counted, as in the 2s bands of N, O and F, is left out, so its count can be short.", "Energies are from the valence-band top, and states are counted down to −12 eV, or −17 for As 4s. A shell may have gaps between its marks, so its centre is a mean and needn't be a level. Weight in a distant band can pull a mark far out, and the centre too.", "The shares of the highest filled and the lowest empty state are means over any states that are degenerate with them. Those within 0.3 eV can differ, since a flatter band nearby can outweigh that state.", "The rest of the states lies in shells that aren't named, such as most elements' outer s, or in no orbital, as between the atoms. Most metals' empty p shells aren't projected on, so their neighbours' counts and shares take in part of that weight.", "The empty d shell of Sr is projected on for the shares, and not for the counts.", "The d shell of Sr is wide enough to take in part of the neighbours' states, so its weight in the filled states can be too high.", "The remaining notes are on the crystal's structure and ground state.", "In a wide-gap oxide of Ti, V, Nb, Ta, Mo or W, the gap in r²SCAN is typically 0 to 15% below the measured edge of absorption, by our tests."], "structure": {"cell": {"a": 5.113, "c": 7.154}, "sites": [["Sr", "1a", 0, 0, 0], ["Ti", "1b", 0, 0, 0.5], ["As", "2d", "1/3", "2/3", 0.2574], ["O", "2d", "1/3", "2/3", 0.0264], ["O", "6g", 0.0596, 0.3242, 0.3334]], "relaxed_in": "r²SCAN", "starting_structure": "a calculated one from the Alexandria database"}, "values": {"filled_shells": {"Ti 3d": {"electrons_per_atom": 1.9, "centre_eV": -3.82, "lower_mark_eV": -6.9, "upper_mark_eV": -1.6}, "As 4s": {"electrons_per_atom": 0.5, "centre_eV": -8.45, "lower_mark_eV": -8.7, "upper_mark_eV": -6.7}, "As 4p": {"electrons_per_atom": 1.1, "centre_eV": -4.72, "lower_mark_eV": -5.9, "upper_mark_eV": -2.2}, "O 2p": {"electrons_per_atom": 5.0, "centre_eV": -2.43, "lower_mark_eV": -5.9, "upper_mark_eV": -0.6}}, "shares_within_0.3_eV_of_the_valence_band_top_percent": {"O 2p": 95, "Sr 4d": 1, "As 4p": 1, "Ti 3d": 1, "the rest": 2}, "shares_within_0.3_eV_of_the_conduction_band_bottom_percent": {"Ti 3d": 79, "O 2p": 12, "As 4s": 3, "As 4p": 3, "Sr 4d": 1, "the rest": 3}, "shares_of_the_highest_filled_state_percent": {"O 2p": 98, "As 4p": 1, "the rest": 2}, "shares_of_the_lowest_empty_state_percent": {"Ti 3d": 78, "O 2p": 10, "As 4s": 4, "As 4p": 2, "Sr 4d": 2, "the rest": 4}}, "ground_state": {"method": "r²SCAN", "program": "our DFT code", "energy_above_hull_meV_per_atom": 49, "magnetic_order": "none"}, "run_times": {"this_property": ["Our DFT code, r²SCAN single point with density of states, 2 runs (12 atoms, 144 k-points, 1,352-point k-mesh for the density of states): 12 to 16 s each on 16 vCPUs (AMD EPYC).", "Of these, the runs added for the analysis of the shells (methods run: r²SCAN) used 3.2 vCPU-minutes.", "Of these, the runs added for the analysis of the band edges (methods run: r²SCAN) used 4.3 vCPU-minutes.", "A calculation may also rest on runs that weren't added for it."]}}